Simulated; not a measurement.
{"film": "W", "face": "W(110)", "precursor": "WH2Cp2", "co_reactants": ["O2", "NH3"], "abbreviations": {"CpH": "cyclopentadiene, C5H6", "Cp": "cyclopentadienyl, C5H5"}, "about": "A calculated cycle of thermal atomic layer deposition (ALD), in growth on one face of the film itself, so it says nothing of nucleation on another material. Its values are calculated, and use a measurement only where they say so. The precursor and the process may never have been tried, and volatility wasn't calculated. * marks an adsorbed species, (g) a gas and (s) a solid. Formulas show which atoms are joined, and no multiple bonds.", "caveat": "In rev-vdW-DF2's tests of this slab with Cl, CO and an adatom, a finer k-mesh than the energies' moved an energy of adsorption by up to 0.04 eV (2.1%), a wider cell (where the site was the same) by 0.010 eV (0.5%), and more held layers by 0.02 eV (0.8%), where the percentages are of those energies' mean size.", "series": ["Thermal ALD on W(110) with O2 and then NH3, in which the metal's precursor changes", "Thermal ALD on W(110) from WH2Cp2, in which the co-reactant changes", "Thermal ALD from WH2Cp2 and O2 and then NH3, in which the film or its face changes"], "conditions": "WH2Cp2 at 10 Pa for 2 s, then O2 at 100 Pa for 10 s, then NH3 at 100 Pa for 10 s, each followed by 5 s in vacuum.", "method": {"slab": "The slab was cut from the crystal at rev-vdW-DF2's lattice (a = 3.172 Å), and is 6.7 Å thick, with its lowest 50% of atoms held.", "dft": "Plane-wave PAW DFT in our DFT code. Each adsorbed fragment and each step was calculated alone on a slab about 11 to 14 Å wide. Learned potentials proposed poses and paths, and rev-vdW-DF2 gave the structures and the adsorbates' harmonic vibrations. r²SCAN+rVV10, optB88-vdW and RPBE are single points on those. optB88-vdW is close kin to rev-vdW-DF2, so their agreement shows little. RPBE has no dispersion, and can leave a molecule unbound on those structures, which acts as a false barrier to its landing, so its kinetics means little for bulky precursors.", "network": "The steps were listed by rule: the loss of each ligand, the scissions of small fragments, chosen transfers of H and of ligands, and the ways to volatile products. A step outside that list may be faster. A metal complex or silane that any of our cycles doses is taken only in the pose in which it lands, even where a step makes it on the face. Some have a form that is lower by 0.2 to about 2 eV, so such a step can be far too slow. A larger ligand breaks down only by the one or two routes that a rough search with the learned potential PET-MAD found easiest, and takes H in one order. That choice matters: for one Ru precursor, adding other cycles' carbon fragments cut the growth 7 to 600 times, and the precursor's own deposition thousands of times.", "rates": "Harmonic transition-state theory, on the adsorbates' own modes less a saddle's lowest, with those under 50 cm⁻¹ raised to that, and ideal gases with their full entropy. There's no tunnelling, and equivalent paths count once. Diffusion and a molecule's landing in its adsorbed state are assumed to have no barrier. An atom joins or leaves a solid, with no barrier, as a bare adatom. On a flat face a lone one usually lies well above the solid, so the last ligand may leave more easily at a real step or island. A metal atom can also do so with one of the face's O, as at a kink, and in a further run with one halogen. Either can give etching, which may or may not be real. Where DFT's layers of a compound film's own elements, or of Al or Zn, gather into islands, atoms also pass straight between those and the solids, which can speed etching as well as growth, though a step's values are a lone adatom's. Other atoms first have to leave theirs.", "simulation": "Our own mean-field rate equations, with 15 sites a nm² and nothing fitted to measurements, ran from the clean face for up to 100 cycles. Residues can go on building up for thousands, so even a growth that isn't marked as still changing may later fall, or stop. By-products never return, one with a metal, Si or B but no C or H leaves no faster than its vapour pressure in that functional allows (where it isn't also a reactant, and the calculated solids and 100 Pa of O2 can make it up; RPBE's is often many powers of ten above the others', and can give false etching), and the face keeps its structure. In a cycle, residues stay on top and block the face, and a solid that their chemical potentials favour is only noted. The precursor was also run by itself, on the steps that all its cycles on this face share, and once more with its metal's carbides, nitrides, oxides and phosphides free to grow and one atomic layer of the film within reach. Any carbon of its own can also become graphite, with no barrier, in a third such run, and in no other. In those three its own O, and its N except on a nitride, are crowded as its other fragments are. No other solid has a surface of its own, so the model can miss the growth of an oxide that ends a real window. The cycles ended sooner only where they repeated exactly, or were very slow to integrate. Any others are marked as still changing if their deposit varied by over 5% plus 0.005 atoms a nm² in the last 30, unless they swing. A swing's mean can depend on the time steps. Bare foreign adatoms that are under 1e-20 a site name no solid, unless the face also holds islands of them, or bare carbon chains.", "crowding": "A fragment's binding weakens as in DFT's layers of it, or of one with the same two or more atoms other than H, and steeply beyond the densest, which a small cell can make too sharp for a large ligand. Any other, and NH3, is raised by the layer's spreading pressure times its van der Waals footprint, and if it's volatile by at most its binding. Any attraction in DFT's layers is left out, unless single atoms gather into islands. A gas with a calculated vapour pressure counts as volatile above 1e-4 Pa, a sharp switch that can itself start or stop the growth. Only this cycle's own layers lend their curves, so another cycle on this face may crowd the same fragment differently. A molecule that may lie on top of the layer takes almost no room, so one that evaporates slowly can pile up past a layer. A metal complex's saddle is raised as its reactants are, and any other by the mean of its two sides. There are no hydrogen bonds between unlike species, so NH3 and H2O are hindered too much. In 5678 of our rev-vdW-DF2 calculations of a fragment or a saddle in a layer of another, made after this rule was chosen, the mean rise was 0.52 eV, and 0.80 eV by this rule, whose mean error was 0.50 eV (77% of the rises' mean size). 40% of those layers were of O, CO, Cl or F, and 75% on pure metals. A full layer can jam, since a step's products need their whole size in it, which can give a false lack of growth. Growth can be very sensitive to those sizes: making one residue 7% smaller cut one cycle's a hundredfold, and giving fragments that differ only in H their own sizes, in place of one, moved some onsets by over 200 K, in several functionals alike. The model also assumes that H crowds only H, that bare metal atoms crowd only each other, that a co-reactant's own O, N, halogen, Si, B, Al or Zn species crowd only each other (but for O beside a halide or oxide precursor), and that all the rest crowd each other. In DFT's layers those groups do crowd each other. The assumption stands in for a real layer's defects and for reactions on top of it, so the groups' amounts can add up to more than a real face holds. One further run has a single group. Where a layer was calculated in two cells, and its lone fragment binds more strongly in the wider one than in the narrower, that gain is left out, as is any smaller repulsion."}, "checks_against_measurements": ["This model missed our pass mark against published processes (70% of each outcome right, and temperatures within 50 K, better than guessing their median and 75% in order). So did an earlier version, whose cases guided its changes. It ran at its own doses, on flat faces, and is fitted to no case, but wasn't built blind to any. Growth counted, self-limited or not, at any temperature that the paper tried, unless one foreign solid stayed favoured. The figures are rev-vdW-DF2's. Its new cases are too few for a pass. Of 6 processes that grew the metal, it grew it in 3, but all of those are just old cases with one more dose. In 6 that grew an oxide or a nitride, it grew no metal, but nothing else either. For 7 precursors, its temperatures of decomposition were a mean 219 K from the published ones (42% of the absolute temperature; +162 K with its sign), or 120 K (23%; +40 K) if their carbon can become graphite, against 85 K for guessing their median. Many of the published ones are only upper bounds, and one is disputed. On the old cases, which are no test of the changes, it grew the metal in 19 of the 24 that did (RPBE in 4, and rev-vdW-DF2 in 2 if every adsorbate crowds every other), and wrongly in 3 of the 11 that didn't. It was off by 78 K (16%; +58 K) in 18 lowest reported temperatures of growth, against 47 K for guessing, and by 267 K (50%; +255 K) in 8 of decomposition, or 126 K (24%; +37 K) with graphite, against 86 K. Temperatures outside 50 to 650 °C count as those ends, and without graphite 9 of the 15 precursors didn't decompose below 650 °C. Most of the processes that grew the metal burn the ligands of Ru, Rh or Ir, and none confirms the model's growth from a chloride, or of a silicide or an aluminide.", "The model also missed our pass mark on published processes for Co, Cu, Ni, Pt, W and four nitrides, with no silicide or aluminide among them. They were listed beforehand, but the model was then changed after runs on closely related cycles, and a few weren't calculated. In rev-vdW-DF2 it grew the metal in 13 of 15 that did (7 if every adsorbate crowds every other, and 4 in RPBE), though two of those were only a Cu precursor's own decomposition. The count stayed at 13 until more of nitrogen's steps were added, which made it 14, but that came after these results had been seen, so the gain is no test. It grew the metal in just 2 of 12 more that had been set aside as poorer tests. It grew a conducting nitride in 2 of 10 that did, and only from 450 °C. Of 28 that gave an oxide, another nitride or nothing, it wrongly grew the conductor in 11 (4 with that crowding), and nothing in 14. With O₂ or O₃ as the only co-reactant, all 12 processes of Co, Cu, Ni and W really gave oxides, but it gave the metal in 7. It was off by a mean 122 K (23% of the absolute temperature; +89 K with its sign) in 11 lowest reported temperatures of growth, most of all on the nitrides, against 79 K for guessing their median. In 11 temperatures of decomposition, many only bounds and none on Cu or Ni, it was off by 264 K (51%; +264 K), or 135 K (26%; +84 K) with graphite, against 66 K. Those figures count as 650 °C the 2 that didn't grow below that, and the 7 that didn't decompose (1 with graphite).", "Against the tabulated enthalpies of 26 whole reactions of 12 precursors (halides, carbonyls and RuO₄), for each molecule of precursor, the mean absolute error was 1.57 eV (47% of the mean size) in rev-vdW-DF2, 1.59 (47%) in r²SCAN+rVV10, 1.94 (57%) in optB88-vdW and 1.76 (52%) in RPBE. Every one was too far uphill in every method, so the methods' spread doesn't show this error. VASP repeated three of them in all but RPBE, and was a further 0.05 to 0.36 eV uphill (2% to 13% of the error). In rev-vdW-DF2, 93 differences between them of over 0.3 eV (5.1 on average) were 15% off, and 95% had the right sign. So rev-vdW-DF2 missed our pass mark (0.5 eV and 15%). For 3 that burn two precursors' ligands, the mean absolute error was 5.53 eV (8.9% of the mean size) in rev-vdW-DF2, 4.46 (7.1%) in r²SCAN+rVV10, 5.67 (9.1%) in optB88-vdW and 4.88 (7.8%) in RPBE. So rev-vdW-DF2 missed our pass mark (the same).", "Against 15 barriers of small molecules on Ru, Rh, Ir and NiAl, derived from measurements (three are those of functionals that match molecular beams, one of them RPBE), the mean absolute error was 0.41 eV (46% of the mean size) in rev-vdW-DF2, 0.50 (55%) in r²SCAN+rVV10, 0.35 (39%) in optB88-vdW and 0.16 (18%) in RPBE. On average rev-vdW-DF2 put the 7 from the gas 0.56 eV (77%) too low, the 5 splittings on the surface 0.29 eV (31%) too low and the 3 recombinations 0.28 eV (22%) too high. In rev-vdW-DF2, 29 differences between them of over 0.2 eV (0.87 on average) were 58% off, and 86% had the right sign. So rev-vdW-DF2 missed our pass mark (0.2 eV and 25%, with differences under 50% off and 85% right in sign). RPBE met it. Trends between faces are barely tested. No measured case had a halogen, a precursor or a large ligand, or was on Mo or a silicide.", "Against 9 binding energies of H, O and small molecules on Ru, Rh and Ir, derived from measurements, the mean absolute error was 0.33 eV (29% of the mean size) in rev-vdW-DF2, 0.49 (43%) in r²SCAN+rVV10, 0.33 (29%) in optB88-vdW and 0.29 (25%) in RPBE. In rev-vdW-DF2, all of them were too strong. RPBE's error is mostly that of NH₃ and two alkanes, which it binds too weakly or not at all. In rev-vdW-DF2, 7 differences between them of over 0.2 eV (0.61 on average) were 25% off, and 100% had the right sign. So rev-vdW-DF2 missed our pass mark (0.2 eV and 25%, with differences under 50% off and 85% right in sign). Trends between faces are barely tested. No measured case had a halogen, a precursor or a large ligand, or was on Mo or a compound."], "this_network": {"fragments": 91, "steps": {"with a saddle": 165, "with no saddle on their lowest proposed path": 2, "with an estimated top": 1, "left out for want of a value": 2}, "layers": 18, "left_out": ["WH* + H* → W* + H2*", "WH2* + H* → WH* + H2*"]}, "how_steps_are_given": "Each functional's list is the reaction energy and the barrier (electronic, in eV), and log10 of the rate constant per second at 200, 300 and 400 °C. All are for the bare face, and count from reactants that lie apart, so crowding changes them. A rate is the constant times each reactant's coverage, and a landing's is for one site at its dose's pressure. The bonds and the prefactor are rev-vdW-DF2's, and the prefactor goes with the electronic barrier at 300 °C. The lists of fastest steps rank only scissions, chosen transfers and desorption, and not additions or most other reverse steps, which may be faster.", "cycle": {"simulation": "rev-vdW-DF2's at 350 °C", "outcome": "self-limited growth", "its last cycle's balance for each W atom, to two figures, without traces but with side reactions, which an endless supply of gas can make huge": "WH2Cp2(g) + 9.4 O2(g) → W(s) + 8.9 CO2(g) + 1.1 CO(g) + 6 H2(g)", "route": "One closed route along that cycle's net flows, for one unit of W. Others run beside it, so its net reaction needn't be the balance. On balance this route takes up no NH3.", "net": {"reaction": "WH2Cp2(g) + 10 O2(g) → W(s) + 10 CO2(g) + 6 H2(g)", "electronic energy, and free energy at 200, 300 and 400 °C with each gas at 1 bar, in eV": {"rev-vdW-DF2": [-40.85, -44.1, -44.65, -45.23], "r²SCAN+rVV10": [-40.05, -43.3, -43.85, -44.43], "optB88-vdW": [-41.13, -44.38, -44.94, -45.51], "RPBE": [-40.53, -43.79, -44.34, -44.91]}, "agreement": "The functionals agree on the sign at 300 °C, where they differ by up to 1.09 eV, or 2% of its mean size.", "by_other_methods": {"about": "Enthalpy at 298 K, partly from measurement. The gases and the solid's free atoms are in each method, in Gaussians, with rev-vdW-DF2's vibrations. The atoms condense by their elements' measured enthalpies of sublimation (CRC Handbook, 2000), and a compound forms from its elements in rev-vdW-DF2. It has no spin–orbit coupling, whose lowering of a heavy atom would put deposition further downhill. No rate or simulation uses it. Against the tabulated enthalpies of 12 reductions of gaseous halides and oxides by H₂, the mean absolute error was 0.46 eV (20% of the mean size) in ωB97M-V, 0.55 (23%) in ωB97M(2) and 0.35 (15%) in CCSD(T). So ωB97M-V missed our pass mark (0.5 eV and 15%). On the 26 reactions by which the slabs' methods were checked, the mean absolute error was 0.72 eV (21% of the mean size) in ωB97M-V, 0.85 (25%) in ωB97M(2) and 0.32 (9.4%) in CCSD(T). On the 3 that burn ligands, the mean absolute error was 1.68 eV (2.7% of the mean size) in ωB97M-V, 1.68 (2.7%) in ωB97M(2) and 0.32 (2.1%) in CCSD(T) (on the 1 that gave a value). No scored case had Rh or Ir.", "enthalpy_at_25_°C_eV": {"CCSD(T)": -43.25, "ωB97M-V": -42.71, "ωB97M(2)": -42.28}}}, "doses": [{"dose": "WH2Cp2", "sum": "WH2Cp2(g) + 4 O* → W(s) + 2 CO2(g) + 6 H2(g) + 4 C2*", "steps": [{"step": "WH2Cp2(g) → WH2Cp2*", "rev-vdW-DF2": [-5.02, 0.0, 3.7, 3.6, 3.6], "r²SCAN+rVV10": [-5.53, 0.0, 3.7, 3.6, 3.6], "optB88-vdW": [-4.8, 0.0, 3.7, 3.6, 3.6], "RPBE": [-2.82, 0.0, 3.7, 3.6, 3.6]}, {"step": "WH2Cp2* → WHCp2* + H*", "rev-vdW-DF2": [-0.16, 0.25, 11.5, 11.9, 12.2], "r²SCAN+rVV10": [-0.29, 0.2, 12.0, 12.3, 12.5], "optB88-vdW": [-0.1, 0.3, 11.0, 11.5, 11.8], "RPBE": [-0.23, 0.23, 11.7, 12.1, 12.3], "bonds_at_the_saddle": "W–H 2.35 Å", "log10_prefactor": 14.1}, {"step": "WHCp2* → WCp2* + H*", "rev-vdW-DF2": [-0.19, 0.14, 12.1, 12.2, 12.4], "r²SCAN+rVV10": [-0.31, 0.14, 12.1, 12.3, 12.4], "optB88-vdW": [-0.13, 0.18, 11.6, 11.9, 12.0], "RPBE": [-0.13, 0.25, 11.0, 11.3, 11.6], "bonds_at_the_saddle": "W–H 2.36 Å", "log10_prefactor": 13.5}, {"step": "WCp2* → W(cyclo[CCHCHCHCH])(Cp)* + H*", "rev-vdW-DF2": [-0.73, 0.35, 10.6, 11.0, 11.3], "r²SCAN+rVV10": [-0.8, 0.35, 10.6, 11.0, 11.3], "optB88-vdW": [-0.79, 0.42, 9.8, 10.4, 10.8], "RPBE": [-0.84, 0.43, 9.7, 10.3, 10.7], "bonds_at_the_saddle": "C–H 1.53 Å", "log10_prefactor": 14.1}, {"step": "W(cyclo[CCHCHCHCH])(Cp)* → W(Cp)* + cyclo[CCHCHCHCH]*", "rev-vdW-DF2": [0.56, 0.95, 3.0, 4.7, 6.0], "r²SCAN+rVV10": [0.37, 1.03, 2.1, 4.0, 5.3], "optB88-vdW": [0.55, 0.93, 3.2, 4.9, 6.1], "RPBE": [0.27, 0.86, 3.9, 5.5, 6.6], "bonds_at_the_saddle": "W–C 3.32 Å", "log10_prefactor": 13.1}, {"step": "W(Cp)* → W* + (Cp)*", "note": "Its lowest proposed path only rose, with no saddle, so the barrier is a lower bound for that path.", "rev-vdW-DF2": [-0.06, 0.13, 11.3, 11.3, 11.3], "r²SCAN+rVV10": [-0.09, 0.14, 11.2, 11.2, 11.2], "optB88-vdW": [0.12, 0.33, 9.1, 9.5, 9.8], "RPBE": [0.57, 0.87, 3.4, 4.8, 5.8], "log10_prefactor": 12.4}, {"step": "(Cp)* → CHCHCHCHCH*", "rev-vdW-DF2": [-0.74, 0.48, 8.3, 9.1, 9.6], "r²SCAN+rVV10": [-0.9, 0.47, 8.3, 9.1, 9.6], "optB88-vdW": [-0.66, 0.5, 8.0, 8.9, 9.5], "RPBE": [-0.61, 0.5, 8.0, 8.8, 9.4], "bonds_at_the_saddle": "C–C 1.98 Å", "log10_prefactor": 13.2}, {"step": "cyclo[CCHCHCHCH]* → CHCHCHCHC*", "rev-vdW-DF2": [-1.03, 0.41, 9.3, 10.0, 10.5], "r²SCAN+rVV10": [-1.13, 0.45, 8.9, 9.7, 10.2], "optB88-vdW": [-1.03, 0.42, 9.2, 9.9, 10.4], "RPBE": [-1.02, 0.42, 9.2, 9.9, 10.4], "bonds_at_the_saddle": "C–C 1.94 Å", "log10_prefactor": 13.6}, {"step": "CHCHCHCHCH* → CHCHCHCHC* + H*", "rev-vdW-DF2": [-0.57, 0.38, 9.8, 10.5, 10.9], "r²SCAN+rVV10": [-0.68, 0.43, 9.3, 10.1, 10.6], "optB88-vdW": [-0.63, 0.35, 10.2, 10.8, 11.2], "RPBE": [-0.68, 0.33, 10.4, 10.9, 11.3], "bonds_at_the_saddle": "C–H 1.54 Å", "log10_prefactor": 13.8}, {"step": "CHCHCHCHC* → CHCCHCHC* + H*", "times": "2", "rev-vdW-DF2": [-0.84, 0.3, 10.7, 11.1, 11.3], "r²SCAN+rVV10": [-1.01, 0.26, 11.1, 11.4, 11.6], "optB88-vdW": [-0.77, 0.37, 9.9, 10.4, 10.8], "RPBE": [-0.81, 0.38, 9.8, 10.3, 10.7], "bonds_at_the_saddle": "C–H 1.42 Å", "log10_prefactor": 13.7}, {"step": "CHCCHCHC* → CCHCHC* + CH*", "times": "2", "rev-vdW-DF2": [-0.34, 0.93, 4.2, 5.8, 7.0], "r²SCAN+rVV10": [-0.53, 0.94, 4.1, 5.8, 6.9], "optB88-vdW": [-0.33, 0.95, 4.0, 5.7, 6.9], "RPBE": [-0.42, 0.95, 4.0, 5.7, 6.9], "bonds_at_the_saddle": "C–C 2.03 Å", "log10_prefactor": 14.0}, {"step": "CCHCHC* → CCHCC* + H*", "times": "2", "rev-vdW-DF2": [-0.03, 0.98, 3.6, 5.2, 6.4], "r²SCAN+rVV10": [-0.11, 1.03, 3.1, 4.8, 6.0], "optB88-vdW": [0.05, 1.07, 2.7, 4.5, 5.7], "RPBE": [0.05, 1.08, 2.6, 4.4, 5.6], "bonds_at_the_saddle": "C–H 1.41 Å", "log10_prefactor": 13.9}, {"step": "CCHCC* → CHC* + C2*", "times": "2", "rev-vdW-DF2": [-1.31, 0.26, 10.4, 10.8, 11.1], "r²SCAN+rVV10": [-1.62, 0.16, 11.5, 11.7, 11.9], "optB88-vdW": [-1.29, 0.31, 9.8, 10.4, 10.7], "RPBE": [-1.33, 0.33, 9.7, 10.2, 10.6], "bonds_at_the_saddle": "C–C 1.80 Å", "log10_prefactor": 13.1}, {"step": "CHC* → C2* + H*", "times": "2", "rev-vdW-DF2": [-0.15, 1.0, 3.8, 5.5, 6.7], "r²SCAN+rVV10": [-0.28, 1.04, 3.5, 5.2, 6.4], "optB88-vdW": [-0.13, 1.04, 3.5, 5.2, 6.4], "RPBE": [-0.12, 1.08, 3.0, 4.9, 6.1], "bonds_at_the_saddle": "C–H 1.61 Å", "log10_prefactor": 14.3}, {"step": "CH* → C* + H*", "times": "2", "rev-vdW-DF2": [0.11, 1.28, 0.6, 2.8, 4.4], "r²SCAN+rVV10": [0.01, 1.27, 0.7, 2.9, 4.4], "optB88-vdW": [0.17, 1.33, 0.1, 2.3, 4.0], "RPBE": [0.25, 1.32, 0.2, 2.5, 4.1], "bonds_at_the_saddle": "C–H 1.58 Å", "log10_prefactor": 14.1}, {"step": "C* + O* → CO*", "times": "2", "rev-vdW-DF2": [1.85, 2.49, -13.0, -8.4, -5.2], "r²SCAN+rVV10": [2.06, 2.76, -15.9, -10.8, -7.2], "optB88-vdW": [1.81, 2.45, -12.6, -8.0, -4.9], "RPBE": [1.53, 2.36, -11.6, -7.2, -4.2], "bonds_at_the_saddle": "C–O 1.88 Å", "log10_prefactor": 13.5}, {"step": "CO* + O* → CO2*", "times": "2", "rev-vdW-DF2": [1.52, 1.69, -5.3, -2.2, 0.0], "r²SCAN+rVV10": [1.7, 1.89, -7.4, -3.9, -1.4], "optB88-vdW": [1.53, 1.68, -5.2, -2.1, 0.1], "RPBE": [1.56, 1.71, -5.5, -2.4, -0.1], "bonds_at_the_saddle": "C–O 1.69 Å", "log10_prefactor": 12.7}, {"step": "CO2* → CO2(g)", "times": "2", "rev-vdW-DF2": [1.63, 1.63, -0.7, 2.3, 4.4], "r²SCAN+rVV10": [1.89, 1.89, -3.5, 0.0, 2.4], "optB88-vdW": [1.58, 1.58, -0.2, 2.7, 4.7], "RPBE": [0.7, 0.7, 9.2, 10.4, 11.3], "log10_prefactor": 16.6}, {"step": "2 H* → H2*", "times": "6", "rev-vdW-DF2": [1.03, 1.07, 2.5, 4.6, 6.0], "r²SCAN+rVV10": [1.21, 1.23, 0.6, 3.0, 4.8], "optB88-vdW": [1.0, 1.05, 2.8, 4.7, 6.1], "RPBE": [1.01, 1.06, 2.7, 4.7, 6.1], "bonds_at_the_saddle": "H–H 1.05 Å", "log10_prefactor": 14.0}, {"step": "H2* → H2(g)", "times": "6", "rev-vdW-DF2": [0.43, 0.43, 10.3, 11.0, 11.5], "r²SCAN+rVV10": [0.58, 0.58, 8.8, 9.7, 10.4], "optB88-vdW": [0.37, 0.37, 11.0, 11.5, 11.9], "RPBE": [0.25, 0.25, 12.2, 12.6, 12.8], "log10_prefactor": 14.8}, {"step": "W* → W(s)", "reaction_energy_eV": {"rev-vdW-DF2": -1.3, "r²SCAN+rVV10": -1.36, "optB88-vdW": -1.22, "RPBE": -1.2}}]}, {"dose": "O2", "sum": "10 O2(g) + 4 C2* → 8 CO2(g) + 4 O*", "steps": [{"step": "O2(g) → O2*", "times": "10", "rev-vdW-DF2": [-1.62, 0.0, 5.2, 5.1, 5.1], "r²SCAN+rVV10": [-1.41, 0.0, 5.2, 5.1, 5.1], "optB88-vdW": [-1.65, 0.0, 5.2, 5.1, 5.1], "RPBE": [-1.17, 0.0, 5.2, 5.1, 5.1]}, {"step": "O2* → 2 O*, with no saddle by assumption", "times": "10", "note": "Many starts of O2* fell apart as they relaxed on the learned potential PET-MAD, so the simulation lets it split and rejoin with no saddle, beside any path that has one. DFT didn't test that.", "reaction_energy_eV": {"rev-vdW-DF2": -6.97, "r²SCAN+rVV10": -7.58, "optB88-vdW": -6.98, "RPBE": -6.43}}, {"step": "C2* + O* → CCO*", "times": "4", "rev-vdW-DF2": [2.29, 2.89, -17.4, -12.1, -8.3], "r²SCAN+rVV10": [2.57, 3.2, -20.7, -14.8, -10.6], "optB88-vdW": [2.31, 2.9, -17.4, -12.1, -8.3], "RPBE": [2.12, 2.87, -17.2, -11.9, -8.1], "bonds_at_the_saddle": "C–O 1.58 Å", "log10_prefactor": 13.4}, {"step": "CCO* → CO* + C*", "times": "4", "rev-vdW-DF2": [-0.27, 0.83, 4.9, 6.5, 7.6], "r²SCAN+rVV10": [-0.43, 0.89, 4.3, 6.0, 7.1], "optB88-vdW": [-0.26, 0.77, 5.6, 7.0, 8.0], "RPBE": [-0.22, 0.62, 7.2, 8.3, 9.2], "bonds_at_the_saddle": "C–C 1.76 Å", "log10_prefactor": 13.8}, {"step": "C* + O* → CO*", "times": "4", "values": "as above"}, {"step": "CO* + O* → CO2*", "times": "8", "values": "as above"}, {"step": "CO2* → CO2(g)", "times": "8", "values": "as above"}]}]}, "competing_reactions": {"fastest_steps_of_each_reactant_and_ligand": {"WH2Cp2*": [{"step": "WH2Cp2* → WHCp2* + H*", "values": "as above"}, {"step": "WH2Cp2* → WH2(Cp)* + (Cp)*", "rev-vdW-DF2": [-0.29, 0.46, 8.0, 8.8, 9.4], "r²SCAN+rVV10": [-0.49, 0.41, 8.6, 9.4, 9.8], "optB88-vdW": [-0.3, 0.52, 7.5, 8.4, 9.0], "RPBE": [-0.63, 0.4, 8.7, 9.4, 9.9], "bonds_at_the_saddle": "W–C 2.75 Å", "log10_prefactor": 12.9}, {"step": "WH2Cp2* → WH2(cyclo[CCHCHCHCH])(Cp)* + H*", "rev-vdW-DF2": [-0.81, 0.75, 6.8, 8.0, 8.8], "r²SCAN+rVV10": [-0.9, 0.83, 6.0, 7.3, 8.3], "optB88-vdW": [-0.81, 0.79, 6.4, 7.7, 8.6], "RPBE": [-0.84, 0.8, 6.3, 7.6, 8.5], "bonds_at_the_saddle": "C–H 1.69 Å", "log10_prefactor": 14.6}, {"step": "WH2Cp2* → WH2Cp2(g)", "rev-vdW-DF2": [5.02, 5.02, -36.2, -26.7, -20.1], "r²SCAN+rVV10": [5.53, 5.53, -41.6, -31.2, -24.0], "optB88-vdW": [4.8, 4.8, -33.9, -24.9, -18.5], "RPBE": [2.82, 2.82, -12.7, -7.4, -3.7], "log10_prefactor": 17.4}], "O2*": [{"step": "O2* → 2 O*, with no saddle by assumption", "values": "as above"}, {"step": "O2* → 2 O*", "rev-vdW-DF2": [-6.97, 0.11, 11.4, 11.6, 11.7], "r²SCAN+rVV10": [-7.58, 0.09, 11.6, 11.8, 11.9], "optB88-vdW": [-6.98, 0.1, 11.5, 11.6, 11.8], "RPBE": [-6.43, 0.18, 10.6, 10.9, 11.2], "bonds_at_the_saddle": "O–O 1.30 Å", "log10_prefactor": 12.5}, {"step": "O2* → O2(g)", "rev-vdW-DF2": [1.62, 1.62, -0.9, 2.0, 4.0], "r²SCAN+rVV10": [1.41, 1.41, 1.3, 3.8, 5.5], "optB88-vdW": [1.65, 1.65, -1.2, 1.7, 3.7], "RPBE": [1.17, 1.17, 3.9, 5.9, 7.3], "log10_prefactor": 16.2}], "NH3*": [{"step": "NH3* + N* → NH2* + NH*", "rev-vdW-DF2": [-0.66, 0.54, 7.7, 8.4, 8.9], "r²SCAN+rVV10": [-0.66, 0.58, 7.2, 8.0, 8.6], "optB88-vdW": [-0.64, 0.56, 7.4, 8.2, 8.7], "RPBE": [-0.48, 0.65, 6.5, 7.4, 8.1], "bonds_at_the_saddle": "N–H 1.23 Å, N–H 1.42 Å", "log10_prefactor": 13.1}, {"step": "NH3* → NH2* + H*", "rev-vdW-DF2": [-0.87, 0.86, 4.8, 6.1, 7.0], "r²SCAN+rVV10": [-1.01, 0.85, 4.9, 6.1, 7.0], "optB88-vdW": [-0.84, 0.92, 4.1, 5.5, 6.5], "RPBE": [-0.72, 1.0, 3.3, 4.8, 5.9], "bonds_at_the_saddle": "N–H 1.33 Å", "log10_prefactor": 13.6}, {"step": "NH3* → NH3(g)", "rev-vdW-DF2": [1.21, 1.21, 3.5, 5.5, 6.9], "r²SCAN+rVV10": [1.33, 1.33, 2.2, 4.4, 6.0], "optB88-vdW": [1.2, 1.2, 3.6, 5.6, 7.0], "RPBE": [0.76, 0.76, 8.3, 9.5, 10.3], "log10_prefactor": 16.2}], "(Cp)*": [{"step": "(Cp)* → CHCHCHCHCH*", "values": "as above"}, {"step": "(Cp)* → cyclo[CCHCHCHCH]* + H*", "rev-vdW-DF2": [-0.29, 0.91, 5.3, 6.8, 7.8], "r²SCAN+rVV10": [-0.45, 0.95, 4.9, 6.5, 7.5], "optB88-vdW": [-0.25, 0.95, 4.9, 6.5, 7.5], "RPBE": [-0.27, 0.94, 5.1, 6.6, 7.6], "bonds_at_the_saddle": "C–H 1.63 Å", "log10_prefactor": 14.8}, {"step": "(Cp)* + O* → cyclo[CCHCHCHCH]* + OH*", "rev-vdW-DF2": [1.0, 1.45, -1.2, 1.3, 3.1], "r²SCAN+rVV10": [0.96, 1.54, -2.0, 0.6, 2.5], "optB88-vdW": [1.02, 1.49, -1.6, 1.0, 2.8], "RPBE": [1.02, 1.51, -1.8, 0.8, 2.7], "bonds_at_the_saddle": "C–H 1.56 Å, H–O 1.15 Å", "log10_prefactor": 14.1}]}, "the_precursor_alone": {"about": "One dose and purge of the precursor on the clean face at 400 °C, in rev-vdW-DF2's simulation.", "gases_given_off_less_taken_up_per_nm2": {"H2(g)": 8.4, "WH2Cp2(g)": -1.6, "C2H2(g)": 0.051}, "left_on_each_nm2": {"C2*": 4.7, "CCHCC*": 1.3, "CHCCHCHC*": 0.13}, "one_of_its_routes": "WH2Cp2(g) → W(s) + 2 CCHCC* + 5 H2(g) + C2*", "steps": [{"step": "WH2Cp2(g) → WH2Cp2*", "values": "as above"}, {"step": "WH2Cp2* → WHCp2* + H*", "values": "as above"}, {"step": "WHCp2* → WCp2* + H*", "values": "as above"}, {"step": "WCp2* → W(cyclo[CCHCHCHCH])(Cp)* + H*", "values": "as above"}, {"step": "W(cyclo[CCHCHCHCH])(Cp)* → W(Cp)* + cyclo[CCHCHCHCH]*", "values": "as above"}, {"step": "W(Cp)* → W* + (Cp)*", "values": "as above"}, {"step": "(Cp)* → CHCHCHCHCH*", "values": "as above"}, {"step": "cyclo[CCHCHCHCH]* → CHCHCHCHC*", "values": "as above"}, {"step": "CHCHCHCHCH* → CHCHCHCHC* + H*", "values": "as above"}, {"step": "CHCHCHCHC* → CHCCHCHC* + H*", "times": "2", "values": "as above"}, {"step": "CHCCHCHC* → CCHCHC* + CH*", "times": "2", "values": "as above"}, {"step": "CCHCHC* → CCHCC* + H*", "times": "2", "values": "as above"}, {"step": "CH* → C* + H*", "times": "2", "values": "as above"}, {"step": "2 C* → C2*", "rev-vdW-DF2": [-0.17, 1.71, -4.8, -1.7, 0.5], "r²SCAN+rVV10": [-0.07, 1.87, -6.5, -3.1, -0.7], "optB88-vdW": [-0.24, 1.65, -4.1, -1.1, 1.0], "RPBE": [-0.37, 1.5, -2.5, 0.2, 2.2], "bonds_at_the_saddle": "C–C 2.04 Å", "log10_prefactor": 13.4}, {"step": "2 H* → H2*", "times": "5", "values": "as above"}, {"step": "H2* → H2(g)", "times": "5", "values": "as above"}, {"step": "W* → W(s)", "values": "as above"}]}, "by_thermodynamics": {"about": "Each reactant's most favourable overall reaction by itself or with the film, whatever its rate, among the calculated solids and this network's gases, by rev-vdW-DF2's free energy at 300 °C.", "WH2Cp2": {"reaction": "9 W(s) + WH2Cp2(g) → 10 WC(s) + 6 H2(g)", "electronic energy, and free energy at 200, 300 and 400 °C with each gas at 1 bar, in eV": {"rev-vdW-DF2": [-6.65, -10.3, -10.79, -11.28], "r²SCAN+rVV10": [-6.09, -9.73, -10.22, -10.72], "optB88-vdW": [-6.27, -9.92, -10.41, -10.9], "RPBE": [-3.11, -6.76, -7.25, -7.74]}, "agreement": "The functionals agree on the sign at 300 °C, where they differ by up to 3.54 eV, or 37% of its mean size."}, "O2": {"reaction": "0.7234 W(s) + O2(g) → 0.04255 W17O47(s)", "electronic energy, and free energy at 200, 300 and 400 °C with each gas at 1 bar, in eV": {"rev-vdW-DF2": [-6.19, -5.28, -5.1, -4.92], "r²SCAN+rVV10": [-6.32, -5.42, -5.24, -5.06], "optB88-vdW": [-6.47, -5.56, -5.38, -5.2], "RPBE": [-5.42, -4.51, -4.33, -4.15]}, "agreement": "The functionals agree on the sign at 300 °C, where they differ by up to 1.05 eV, or 21% of its mean size."}, "NH3": {"reaction": "2 W(s) + NH3(g) → W2N(s) + 3/2 H2(g)", "electronic energy, and free energy at 200, 300 and 400 °C with each gas at 1 bar, in eV": {"rev-vdW-DF2": [0.04, -0.4, -0.43, -0.46], "r²SCAN+rVV10": [0.22, -0.22, -0.25, -0.29], "optB88-vdW": [-0.04, -0.48, -0.51, -0.54], "RPBE": [0.71, 0.27, 0.24, 0.21]}, "agreement": "The functionals disagree on the sign at 300 °C, where they differ by up to 0.75 eV, or 210% of its mean size."}}, "decomposition_in_the_gas": {"method": "Single points in Gaussian bases in our DFT code, on PBE0-D3(BJ) structures, for the single steps that a search with the learned potential OrbMol-v2 found likeliest. Saddles have transition-state theory's rates, and bonds that break without one a ceiling, from rejoining at every collision. The rates are for 10 Pa of the vapour in 100 Pa of N2, and are forward ones alone, so less is lost where the products rejoin. Surfaces, chains and routes of several steps aren't counted, and can be far faster. Against 5 measured rates of silanes' and aluminium alkyls' eliminations at high pressure, the rates were off by a mean factor of 18.1 in ωB97M-V, 19.8 in PBE0-D3(BJ) and 86.0 in r²SCAN-D4. As free-energy barriers, in ωB97M-V, 8 differences between them of over 0.2 eV (0.68 on average) were 29% off, and 100% had the right sign. So ωB97M-V missed our pass mark (tenfold, with differences under 50% off and 85% right in sign). No transition metal's rate was checked, nor the slowing at low pressure. These rates aren't in the simulation.", "WH2Cp2": {"fastest_at_400_°C": "WH2Cp2 → WCp2 + H2", "doubts": ["Some of these results are doubtful; see the notes after them."], "log10 of a ceiling on the calculated channels' forward rate per second at 200, 300 and 400 °C": {"ωB97M-V": [0.0, 3.2, 5.3], "PBE0-D3(BJ)": [-0.8, 2.5, 4.8], "r²SCAN-D4": [-0.6, 2.7, 5.0], "ωB97M(2)": [-3.0, 0.8, 3.4], "CCSD(T)": [-1.4, 2.0, 4.4]}, "notes_on_the_results": {"doubts": ["The fastest channel, WH2Cp2 → WCp2 + H2, needs a change of spin, so its real rate may be lower by many powers of ten."]}}, "O2": {"fastest_at_400_°C": "O2 → 2 O", "log10 of a ceiling on the calculated channels' forward rate per second at 200, 300 and 400 °C": {"ωB97M-V": [-48.3, -38.7, -32.0], "PBE0-D3(BJ)": [-49.1, -39.4, -32.5], "r²SCAN-D4": [-51.4, -41.2, -34.1], "ωB97M(2)": [-47.9, -38.4, -31.7], "CCSD(T)": [-45.8, -36.6, -30.2]}}, "NH3": {"fastest_at_400_°C": "NH3 → NH2 + H", "log10 of a ceiling on the calculated channels' forward rate per second at 200, 300 and 400 °C": {"ωB97M-V": [-38.2, -29.6, -23.6], "PBE0-D3(BJ)": [-36.8, -28.6, -22.7], "r²SCAN-D4": [-36.3, -28.1, -22.3], "ωB97M(2)": [-38.4, -29.8, -23.8], "CCSD(T)": [-37.9, -29.4, -23.5]}}}}, "simulated_growth": {"about": "Simulated every 25 °C. Growth is the metal's atoms a nm² in the last cycle, and counts from 0.15. It's unlimited, as in chemical vapour deposition, if it's over 30 or if a dose of the precursor by itself still deposits over a quarter as much after 200 to 1,900 s of it, on the shared steps, which lack any traps or routes that this cycle's add. That deposit may then still be changing, by tenfold or more. What one reactant deposits otherwise is named at about that share, and etching is a net loss of the metal. Such rates assume an endless supply of gas. Self-limited growth needn't be saturated, since the cycle may clear the residues that stop a reactant by itself. A window is where growth is self-limited, the metal's share of the deposit is within 9 at.% of the film's, the precursor doesn't go on depositing with its residues, and no foreign solid is named. One is named only if it's favoured at the end of every dose (in unlimited growth, of the precursor's), among the elements and the incomplete set of compounds, nearly all binary, that were calculated. The face also has to hold over one atom a nm² of each of its foreign elements, even if only in whole ligands, so a solid may be favoured within a window too. Of several, the one that gains most for each of its atoms is named, though another may be more stable. All four functionals put every checked deposition from a halide, a carbonyl or RuO4 too far uphill, by about half of its enthalpy's mean size, so a lack of growth, or etching, may be false even where they agree.", "doubt": "As the precursor lands, a ligand already lets go of much of its hold on the metal, so its binding includes that, and its first barriers aren't those of the whole molecule. Whether a search finds such a form is partly chance, and can make similar precursors' binding differ by over 2 eV. The precursor's carbon has no sink in the model's main runs, so any that stays shuts the face, and limits the growth by assumption. A lack of deposition by the precursor alone, or a window's upper end, is therefore no sign that it's stable. In the other limit, if its carbon can also become graphite with no barrier, which may be too easy, the precursor alone first goes on depositing at 150 °C in rev-vdW-DF2. Only bare C atoms and chains become graphite, so any other fragments can jam the face, and delay that by over 100 K. Near or below the simulated amounts of O*, DFT's layers rebuild the face or react, so their saturation is unsure, and a real face may go on reacting. Whether rev-vdW-DF2 has a window rests on which adsorbates are assumed to crowd each other.", "rev-vdW-DF2": {"outcomes": {"50 to 250 °C": "no growth of W, with solid W17O47 favoured", "275 °C": "self-limited growth, with solid W17O47 favoured", "300 to 650 °C": "self-limited growth"}, "°C": [100, 150, 200, 250, 300, 350, 400], "W in a cycle": [0, 0, 0, 0, 1.8, 1.8, 1.8], "W from the precursor alone, with no sink for its carbon": [0, 0, 0, 0, 0, 0, 0], "W from the precursor alone, if its residues can form solids, and its carbon graphite, with no barrier": [0, 0.72, 2.1, 7.6, 89, 930, 7000], "C left in broken ligands by its first dose": [18, 18, 18, 17, 17, 16, 15], "at_250_°C_where_the_cycles_give_no_growth": {"left_on_each_nm2": {"O*": 19, "WO(Cp)*": 3.0}, "most_limiting_step": "The face is still slowly filling with C, of which the doses remove less than they bring."}}, "r²SCAN+rVV10": {"outcomes": {"50 °C": "no growth of W, with solid W17O47 favoured", "75 °C": "no growth of W, with solid WO3 favoured", "100 to 300 °C": "no growth of W, with solid W17O47 favoured", "325 to 350 °C": "self-limited growth, with solid W17O47 favoured", "375 °C": "self-limited growth, with solid WO2 favoured", "400 to 650 °C": "self-limited growth"}, "°C": [100, 150, 200, 250, 300, 350, 400], "W in a cycle": [0, 0, 0, 0, 0, 1.8, 1.8], "W from the precursor alone, with no sink for its carbon": [0, 0, 0, 0, 0, 0, 0], "W from the precursor alone, if its residues can form solids, and its carbon graphite, with no barrier": [0, 0.017, 1.6, 3.0, 22, 220, 1900], "C left in broken ligands by its first dose": [15, 18, 18, 18, 17, 16, 16], "at_300_°C_where_the_cycles_give_no_growth": {"left_on_each_nm2": {"O*": 19, "WO(Cp)*": 3.0}, "most_limiting_step": "W(Cp)* → W* + (Cp)*, in the dose and purge of NH3. Its barrier on the bare face is 0.14 eV. Made ten times faster both ways, it raises the growth a few cycles later from 1.3e-06 to 1.2e-05, the most of 1 tried that pile up no residue. Over the last 20 of 200 more cycles the mean growth is 1e-05 with that haste, and 1.5e-06 without. It makes a bare adatom, which real growth may not need."}}, "optB88-vdW": {"outcomes": {"50 to 250 °C": "no growth of W, with solid W17O47 favoured", "275 to 300 °C": "self-limited growth, with solid W17O47 favoured", "325 to 650 °C": "self-limited growth"}, "°C": [100, 150, 200, 250, 300, 350, 400], "W in a cycle": [0, 0, 0, 0, 1.8, 1.8, 1.8], "W from the precursor alone, with no sink for its carbon": [0, 0, 0, 0, 0, 0, 0], "W from the precursor alone, if its residues can form solids, and its carbon graphite, with no barrier": [0, 0.89, 2.0, 6.6, 82, 880, 6200], "C left in broken ligands by its first dose": [18, 18, 18, 17, 17, 16, 16], "at_250_°C_where_the_cycles_give_no_growth": {"left_on_each_nm2": {"O*": 20, "WO(Cp)*": 3.0}}}, "RPBE": {"outcomes": {"50 to 125 °C": "no growth of W, with solid WO3 favoured", "150 °C": "no growth of W, with solid W17O47 favoured", "175 °C": "no growth of W, with solid WO3 favoured", "200 to 300 °C": "self-limited growth, with solid W17O47 favoured", "325 to 650 °C": "self-limited growth"}, "°C": [100, 150, 200, 250, 300, 350, 400], "W in a cycle": [0, 0, 1.5, 1.6, 1.5, 1.4, 1.4], "W from the precursor alone, with no sink for its carbon": [0, 0, 0, 0, 0, 0, 0], "W from the precursor alone, if its residues can form solids, and its carbon graphite, with no barrier": [0.15, 2.3, 26, 450, 5000, 37000, 100000], "earlier_cycles_that_did_grow_where_the_last_doesn't,_if_ten_or_more": {"150 °C": 44, "175 °C": 63}, "C left in broken ligands by its first dose": [18, 18, 17, 16, 15, 14, 14], "at_175_°C_where_the_cycles_give_no_growth": {"left_on_each_nm2": {"O*": 14, "WO(Cp)*": 3.0}}}, "rev-vdW-DF2, if every adsorbate crowds every other": {"50 to 125 °C": "no growth of W, with solid W17O47 favoured", "150 to 375 °C": "no growth of W, with solid C favoured", "400 to 650 °C": "no growth of W, with solid W17O47 favoured"}}, "one_simulated_cycle": {"about": "Cycle 3 of rev-vdW-DF2's simulation at 350 °C, on each nm². Only the largest amounts are given.", "doses": [{"dose": "WH2Cp2", "gases_given_off_less_taken_up": {"H2(g)": 11, "CO(g)": 1.9, "WH2Cp2(g)": -1.8, "CO2(g)": 1.7}, "left_after_its_purge": {"O*": 14, "C2*": 6.9, "CCHCC*": 0.11}}, {"dose": "O2", "gases_given_off_less_taken_up": {"O2(g)": -17, "CO2(g)": 14, "CO(g)": 0.065, "H2(g)": 0.058}, "left_after_its_purge": {"O*": 19}}, {"dose": "NH3", "gases_given_off_less_taken_up": {"O2(g)": 0.0063}, "left_after_its_purge": {"O*": 19}}]}, "simulated_window_up_to_400_°C": {"rev-vdW-DF2": "300 to 400 °C", "r²SCAN+rVV10": "400 °C", "optB88-vdW": "325 to 400 °C", "RPBE": "325 to 400 °C", "agreement": "All have one, and share 400 °C.", "rev-vdW-DF2, if every adsorbate crowds every other": "none", "rev-vdW-DF2, if the steps whose tops weren't found have no barrier": "300 to 400 °C", "what the precursor's own deposition leaves of each window if its carbon can also become graphite with no barrier": {"rev-vdW-DF2": "none", "r²SCAN+rVV10": "none", "optB88-vdW": "none", "RPBE": "none"}, "caveat": "Within rev-vdW-DF2's window, a long dose of the precursor by itself favours solid C. It might go on decomposing on that solid, which the model can't show, so a real window may end far lower.", "solids_within_a_cycle": "At 350 °C rev-vdW-DF2 favours solid C after WH2Cp2, by 1.22 eV an atom; and W17O47 after O2, by 1.70 eV an atom; and W17O47 after NH3, by 1.40 eV an atom. The model keeps such atoms on top, for another dose to remove, so a real film may be less pure, or that solid.", "self-limited growth, without the window's other conditions": {"rev-vdW-DF2": "275 to 400 °C", "r²SCAN+rVV10": "325 to 400 °C", "optB88-vdW": "275 to 400 °C", "RPBE": "200 to 400 °C"}}}